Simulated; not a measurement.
{"formula": "HfRhCu2", "space_group": "I4/mmm", "property": "plasma frequency and Fermi velocity", "method": {"name": "r²SCAN", "program": "The DFT code and BoltzTraP2 26.3.1", "known_error": "In our tests on 28 metals, its plasma frequencies missed the measured ones by 13% in the median and were mostly too high, most of all in the magnets Fe and FeSn, at 1.7 and 2.6 times the measured."}, "notes": ["BoltzTraP2 interpolated the bands from 330 irreducible k-points. The sums over the Fermi surface are at 300 K, without spin–orbit coupling. The plasma frequency is Drude's, unscreened. All electrons are taken to have one mean free path λ, which isn't calculated. Correlations that make electrons heavier are left out."], "structure": {"cell": {"a": 3.721, "c": 8.217}, "sites": [["Hf", "2a", 0, 0, 0], ["Rh", "2b", 0, 0, 0.5], ["Cu", "4d", 0, 0.5, 0.25]], "relaxed_in": "r²SCAN", "starting_structure": "a calculated one from the Alexandria database"}, "values": {"plasma_frequency_eV": 4.88, "rms_fermi_velocity_1e5_m_per_s": 6.26, "resistivity_times_mean_free_path_1e-16_ohm_m2": 14.6, "lowest_plasma_frequency_eV": 4.12, "highest_plasma_frequency_eV": 5.22, "resistivity_times_mean_free_path_along_best_axis_1e-16_ohm_m2": 12.8, "resistivity_times_mean_free_path_along_worst_axis_1e-16_ohm_m2": 20.3}, "ground_state": {"method": "r²SCAN", "program": "dft", "energy_above_hull_meV_per_atom": 0, "magnetic_order": "none"}, "notes_on_the_results": {"notes": ["The plasma frequency is 5.22 eV in the ab plane and 4.12 along c, with a root mean square of 4.88. On their own k-mesh, these sums have 0.33 states per eV and atom at the Fermi level.", "The resistivity times λ is 12.8 × 10⁻¹⁶ Ω m² in the ab plane and 20.3 along c, with a harmonic mean of 14.6."]}, "run_times": {"this_property": ["r²SCAN single point with band energies, 3 runs (4 atoms, 864 k-points): from 10 s (bands at 153 k-points) to 16 s (bands at 320 k-points) on 4 vCPUs (AMD EPYC), summing to 39 s.", "BoltzTraP2, band interpolation and Boltzmann transport, 2 runs (4 atoms, 3 bands): 9 s (330 irreducible k-points) and 10 s (153 irreducible k-points) on 4 vCPUs (Intel Xeon).", "Together these used 3.9 vCPU-minutes."]}}